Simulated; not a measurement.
{"formula": "SrMg3Cu", "space_group": "P2_1/m", "property": "optical response and colour of a metal", "method": {"name": "r²SCAN", "program": "dft", "known_error": "In our tests on 21 metals, its reflectance near 633 nm missed the measured one by 4 percentage points in the median, but by 19 to 28 in copper, TiN and AuAl₂, and in an earlier test by 38 in VN."}, "notes": ["The spectrum is that of independent particles, without local fields or spin–orbit coupling. The free electrons' damping isn't calculated, but taken as 0.1 eV. The transitions between bands are smeared by 0.1 eV, and their lifetimes, which would smooth peaks and dips, are left out.", "A reflectance is a flat surface's at normal incidence, and the colour is that of its mirror reflection in daylight. They and ε are means over polarisations. The film is free-standing and has that mean ε, and the sunlight is AM1.5G. The sphere is far smaller than the wavelength, and a value for a range is a mean over photon energy.", "r²SCAN puts the filled d bands of Cu too high, so any transitions from them begin too low, in a true metal by some tenths of an eV.", "The lowest plasmon is taken as the first energy at which ε₁ rises through zero with an ε₂ under 2, or under 5 if that zero is sharp. The strongest peak of energy loss can lie far higher. Over 8 eV ε₁ often grazes zero, so the plasmon can be many eV wide, and another zero could have counted. Its energy hasn't been tested against measurement."], "structure": {"cell": {"a": 5.833, "b": 6.132, "c": 7.517, "beta": 113.15}, "sites": [["Sr", "2e", 0.2003, 0.25, 0.13], ["Mg", "2e", 0.6647, 0.25, 0.6207], ["Mg", "4f", 0.2276, 0.0057, 0.7014], ["Cu", "2e", 0.6109, 0.25, 0.9652]], "relaxed_in": "r²SCAN", "starting_structure": "a calculated one from the Alexandria database"}, "values": {"unscreened_plasma_energy_of_free_electrons_eV": 4.4, "least_unscreened_plasma_energy_over_polarisations_eV": 4.0, "polarisation_of_plasmon_and_onset": "in the direction in which the crystal conducts best", "lowest_plasmon_eV": 9.51, "interband_onset_eV": null, "reflectance_percent": {"450 nm": 71, "550 nm": 74, "633 nm": 76, "650 nm": 76}, "permittivity_at_633_nm": {"ε1": -16, "ε2": 13}, "interband_ε2": {"0.5 eV": 116, "0.75 eV": 60, "1 eV": 39, "1.25 eV": 26, "1.5 eV": 20, "2 eV": 12, "3 eV": 5.1, "5 eV": 1.7}, "plasmonic_quality_−ε1/ε2_at_633_nm": 1.3, "colour_CIELAB": {"L*": 89, "a*": 0, "b*": 2, "C*": 2}, "sunlight_absorbed_by_an_opaque_piece_percent": 24, "daylight_through_a_10_nm_film_percent": 32, "width_of_hyperbolic_range_eV": 0.0, "absorption_of_a_small_sphere_in_water_um2_per_um3": {"400 to 700 nm": 21, "700 to 1350 nm": 3.6}, "mean_interband_ε2_from_800_to_2500_nm": 46}, "ground_state": {"method": "r²SCAN", "program": "dft", "energy_above_hull_meV_per_atom": 83, "magnetic_order": "none"}, "notes_on_the_results": {"notes": ["The free electrons' plasma energy is 4.40 eV (5.0 nearly perpendicular to the ab plane, 4.1 along b and 4.0 at 4° from a). The plasmon is given for light polarised in the direction in which the crystal conducts best. With the transitions between bands, the lowest plasmon lies at 9.51 eV, where that polarisation's ε₁ rises through zero and ε₂, with the free electrons' part, is 0.45.", "For light polarised in the direction in which the crystal conducts best, the ε₂ of the transitions between bands is already over 1 at 0.3 eV, the lowest energy that is looked at, so no onset is given. A clear window, in which it stays under 1 just above the plasmon, is looked for only where the plasmon lies under 5 eV.", "At 633 nm, depending on the polarisation, the reflectance runs from 72 to 78%, a contrast of 6 points.", "The absorption of a small sphere of it in water has no strong, clear peak between 0.5 and 5 eV, but rises to 268 μm² per μm³ by 5 eV. The sphere's plasmon needs ε₁ near −3.5 and a small ε₂."]}, "run_times": {"this_property": ["r²SCAN single point with independent-particle optics (10 atoms, 252 k-points, 126-point k-mesh for the optics, 140 bands, k·p interpolation between the k-points): 41 s on 16 vCPUs (Intel Xeon)."]}}